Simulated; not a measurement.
{"formula": "ScMn2Si2", "space_group": "I4/mmm", "property": "optical response and colour of a metal", "method": {"name": "r²SCAN", "program": "dft", "known_error": "In our tests on 21 metals, its reflectance near 633 nm missed the measured one by 4 percentage points in the median, but by 19 to 28 in copper, TiN and AuAl₂, and in an earlier test by 38 in VN."}, "notes": ["The spectrum is that of independent particles, without local fields or spin–orbit coupling. The free electrons' damping isn't calculated, but taken as 0.1 eV. The transitions between bands are smeared by 0.1 eV, and their lifetimes, which would smooth peaks and dips, are left out.", "A reflectance is a flat surface's at normal incidence, and the colour is that of its mirror reflection in daylight. They and ε are means over polarisations. The film is free-standing and has that mean ε, and the sunlight is AM1.5G. The sphere is far smaller than the wavelength, and a value for a range is a mean over photon energy. The dip is the lowest clear local minimum from 390 to 750 nm, and its place is only rough.", "These are the figures of the magnetic order that is given, and can change much with that order. The plasma energy and colour can be far off if the moments are false.", "The lowest plasmon is taken as the first energy at which ε₁ rises through zero with an ε₂ under 2, or under 5 if that zero is sharp. The strongest peak of energy loss can lie far higher. Over 8 eV ε₁ often grazes zero, so the plasmon can be many eV wide, and another zero could have counted. Its energy hasn't been tested against measurement.", "The remaining notes are on the crystal's structure and ground state.", "r²SCAN can give a metal moments that are too large, or that the real one lacks, and can choose the wrong order."], "values": {"unscreened_plasma_energy_of_free_electrons_eV": 3.55, "least_unscreened_plasma_energy_over_polarisations_eV": 3.38, "polarisation_of_plasmon_and_onset": "along c", "lowest_plasmon_eV": 17.31, "interband_onset_eV": null, "reflectance_percent": {"450 nm": 50, "550 nm": 49, "633 nm": 52, "650 nm": 53}, "permittivity_at_633_nm": {"ε1": 2.1, "ε2": 19}, "dip_in_reflectance": {"wavelength_nm": 500, "reflectance_percent": 45}, "interband_ε2": {"0.5 eV": 37, "0.75 eV": 37, "1 eV": 26, "1.25 eV": 24, "1.5 eV": 25, "2 eV": 18, "3 eV": 12, "5 eV": 8.8}, "colour_CIELAB": {"L*": 76, "a*": 4, "b*": 0, "C*": 4}, "sunlight_absorbed_by_an_opaque_piece_percent": 46, "daylight_through_a_10_nm_film_percent": 27, "width_of_hyperbolic_range_eV": 0.0, "absorption_of_a_small_sphere_in_water_um2_per_um3": {"400 to 700 nm": 16, "700 to 1350 nm": 4.9}, "mean_interband_ε2_from_800_to_2500_nm": 30}, "structure": {"cell": {"a": 3.761, "c": 10.376}, "sites": [["Sc", "2a", 0, 0, 0], ["Mn", "4d", 0, 0.5, 0.25], ["Si", "4e", 0, 0, 0.387]], "relaxed_in": "r²SCAN", "starting_structure": "a calculated one from the Open Quantum Materials Database"}, "ground_state": {"method": "r²SCAN", "program": "dft", "energy_above_hull_meV_per_atom": 0, "magnetic_order": "antiferromagnetic"}, "notes_on_the_results": {"notes": ["The DFT code found the electrons' ground state again for the spectrum, with its own PAW datasets, at the structure that an earlier build had relaxed. The spectrum's ε₁ includes, at each photon energy, the part from the empty bands above those that are summed, and from the atoms' cores where their datasets allow that.", "The free electrons' plasma energy is 3.55 eV (3.4 across c and 3.9 along c). The plasmon is given for light polarised along c, where the crystal conducts best. That polarisation's ε₁ first rises through zero at 2.41 eV, but with an ε₂ of 11 that is too damped to count as a plasmon. The lowest zero that is sharp, or has little loss, is the plasmon at 17.31 eV.", "Up to 8 eV, the mean ε₂ of the transitions between bands has a local peak of 38 at 0.6 eV. For light polarised along c, the ε₂ of the transitions between bands is already over 1 at 0.3 eV, the lowest energy that is looked at, so no onset is given. A clear window, in which it stays under 1 just above the plasmon, is looked for only where the plasmon lies under 5 eV.", "At 633 nm, by axis, ε is 5.4 + 21i across c and −4.5 + 15i along c. Depending on the polarisation, it reflects 51% across c and 56% along c, a contrast of 5 points.", "The absorption of a small sphere of it in water has no strong, clear peak between 0.5 and 5 eV, but rises to 48 μm² per μm³ by 5 eV. The sphere's plasmon needs ε₁ near −3.5 and a small ε₂.", "From 0.58 eV to 2.41 eV, ε₁ is negative for one polarisation and positive for another, and that is the widest of several such stretches. But to count as hyperbolic it has to be larger in size than ε₂ in both, and no such range is 0.05 eV wide. Within that stretch it comes nearest at 0.96 eV, where ε is 11 + 24i across c and −17 + 38i along c.", "ε₁ only grazes zero at the plasmon of 17.31 eV, so a small change in ε₁ would remove that crossing. At energies just above the plasmon it stays under 0.03, and it turns negative again at 17.81 eV. Its widest positive stretch after that is from 18.23 eV to the spectrum's end, at 24.00 eV."]}, "run_times": {"this_property": ["r²SCAN single point with independent-particle optics (10 atoms, 588 k-points, 77 empty bands, k·p interpolation between 147 of the k-points, spin-polarised): 64 s on 16 vCPUs (Intel Xeon)."]}}